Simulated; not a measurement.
{"formula": "Sc8AlC4", "space_group": "I4/m", "property": "orbital make-up of the electronic states", "method": {"name": "r²SCAN, with Löwdin's projections of the states", "program": "our DFT code", "known_error": "In our tests on 61 crystals, our DFT code and VASP agreed within 0.05 eV on a centre and 1 point on a share nine times in ten, but another choice of orbitals often changes a share by 10 to 60% of itself, and typically moves a centre by 0.1 eV, or by 0.3 for an early metal's d and 0.7 for a metal's p."}, "notes": ["Our DFT code projects the states on free atoms' orbitals, made orthogonal by Löwdin's method, and our own script averages over energy, so counts and shares are approximate.", "A shell's centre is the mean energy of the middle 80% of its filled states, over all its element's atoms, and its marks are the means around their 10% and 90% points. Its count includes its share of the bonds, so a formally empty shell has one too.", "Energies are from the Fermi level, and states are counted down to −17 eV. A shell may have gaps between its marks, so its centre is a mean and needn't be a level. Weight in a distant band can pull a mark far out, and the centre too.", "Densities of states are of both spins, and are converged to about 5%, except beside narrow peaks and in dips. Those at the Fermi level are averaged over about 0.1 eV, so beside a steep edge they take in its tail.", "The rest of the states lies in shells that aren't named, such as most elements' outer s, or in no orbital, as between the atoms. Most metals' empty p shells aren't projected on, so their neighbours' counts and shares take in part of that weight.", "The d shell of Sc is wide enough to take in part of the neighbours' states, so its weight in the filled states and at the Fermi level can be too high."], "caution": "The crystal's structure or ground state is in some doubt; see the notes after the results.", "values": {"filled_shells": {"Sc 3d": {"electrons_per_atom": 1.7, "centre_eV": -2.03, "lower_mark_eV": null, "upper_mark_eV": -0.3}, "Al 3p": {"electrons_per_atom": 2.7, "centre_eV": -1.6, "lower_mark_eV": -4.1, "upper_mark_eV": -0.7}, "C 2p": {"electrons_per_atom": 3.5, "centre_eV": -2.48, "lower_mark_eV": -3.7, "upper_mark_eV": -1.5}}, "states_at_the_fermi_level_per_eV_per_atom": 0.58, "mean_states_per_eV_per_atom_in_ranges_from_the_fermi_level": {"−1.5 to 0 eV": 0.44, "−0.3 to 0 eV": 0.5, "0 to 0.3 eV": 0.78, "0 to 1.5 eV": 0.63}, "shares_at_the_fermi_level_percent": {"Sc 3d": 83, "Al 3p": 3, "C 2p": 3, "the rest": 11}, "states_at_the_fermi_level_per_eV_per_atom_of_its_element": {"Sc 3d": 0.78, "Al 3p": 0.22, "C 2p": 0.054}}, "structure": {"cell": {"a": 11.483, "c": 3.39}, "sites": [["Sc", "8h", 0.0436, 0.3403, 0], ["Sc", "8h", 0.3118, 0.3513, 0], ["Al", "2a", 0, 0, 0], ["C", "8h", 0.1534, 0.675, 0]], "relaxed_in": "r²SCAN", "starting_structure": "a calculated one from the Alexandria database"}, "ground_state": {"method": "r²SCAN", "program": "our DFT code", "energy_above_hull_meV_per_atom": 97, "magnetic_order": "ferromagnetic"}, "notes_on_the_results": {"notes": ["Part of Sc 3d lies far down, among the s bands, which pull its lower mark down to −6.5 eV, so that isn't given as a value.", "Within 1.5 eV of the Fermi level the density of states, per eV and atom and averaged over about 0.1 eV, is highest (0.91) at +0.30 eV. Within 1.5 eV of the Fermi level it is lowest (0.34) at −1.00 eV.", "The remaining notes are on the crystal's structure and ground state.", "DFT often gives a metal weak moments that the real one lacks, so this one's may not be real."]}, "run_times": {"this_property": ["Our DFT code, r²SCAN single point with density of states (13 atoms, 11×11×11 k-mesh, 20×20×20 k-mesh for the density of states, spin-polarised): 3.5 min on 16 vCPUs (AMD EPYC)."]}}